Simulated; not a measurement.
{"formula": "Ga5P3Se3", "space_group": "Pmm2", "property": "point defect", "of": {"defect": "interstitial Se"}, "method": {"name": "r²SCAN supercell at one k-point, searched from several starting structures in PBEsol, corrected for its size, and set against HSE06's band edges", "program": "VASP 6.6.1, with our DFT code for the band edges and the permittivity, and pydefect 0.10.1 for the correction"}, "notes": ["Charges from 0 to −2 were calculated, in a supercell of 55 atoms whose images lie 9.5 Å apart. There, at one mean-value k-point, away from Γ, VASP relaxed nine defect structures with PBEsol, and then, with r²SCAN, the best at each charge that the defect held. A relaxation stops, often at its first step in the second functional, once it is predicted to gain under 4 meV more in the first or 8 meV in the second, and that gain is counted. One that runs out of steps may have up to 50 meV left. The size correction (after Kumagai and Oba) uses a static permittivity of 10.4 to 11.9 by axis."], "caution": "Some of these results are doubtful; see the notes after them.", "values": {"host_band_gap_eV": 1.59, "stable_charges": [0], "further_charges_may_be_stable": true, "transition_levels": [], "formation_energy_with_fermi_level_at_valence_band_top_eV": {"0": 2.08, "-1": 4.18, "-2": 6.24}, "formation_energy_with_fermi_level_in_mid_gap_eV": 2.08, "growth_for_these_energies": {"favours_the_defect": "most", "chemical_potentials_from_elements_at_0_K_eV": {"Se": -0.47}, "in_equilibrium_with": ["the phases into which the crystal would decompose, in its place", "elemental P", "solid GaP from the Materials Project", "solid Ga₂Se₃ from the Materials Project"]}, "opposite_growth": {"chemical_potentials_from_elements_at_0_K_eV": {"Se": -0.73}, "in_equilibrium_with": ["the phases into which the crystal would decompose, in its place", "solid Ga₂Se₃ from the Materials Project", "solid Ga₇Se₁₀ (structure by analogy)"], "adds_to_formation_energy_eV": 0.26}}, "structure": {"cell": {"a": 3.86, "b": 11.578, "c": 5.509}, "sites": [["Ga", "1a", 0, 0, 0], ["Ga", "2g", 0, 0.3365, 0.0084], ["Ga", "2h", 0.5, 0.1632, 0.4969], ["P", "1c", 0.5, 0, 0.7516], ["P", "2g", 0, 0.1667, 0.2493], ["Se", "1b", 0, 0.5, 0.2591], ["Se", "2h", 0.5, 0.3412, 0.7306]], "relaxed_in": "r²SCAN", "starting_structure": "a calculated one, made by putting other elements into a structure from the Materials Project or the Crystallography Open Database and relaxing it with the learned potential PET-OMat"}, "ground_state": {"method": "r²SCAN", "program": "our DFT code", "energy_above_hull_meV_per_atom": 6, "magnetic_order": "none"}, "notes_on_the_results": {"notes": ["Aligned by the mean electrostatic potential, HSE06's valence-band top lies 0.30 eV below r²SCAN's, and its conduction-band bottom 0.23 eV above r²SCAN's, whose gap is 1.06 eV with the supercell's settings. Unless it is said below, a deep level stays put while those edges move, so its depth changes by that edge's shift.", "The defect is neutral at every Fermi level, with no level in the gap.", "At a charge of 0, it has 2 Ga at 2.53 Å and 2 Se at 2.59 to 2.86 Å, and one Se atom has moved 1.3 Å away from it.", "These energies put the crystal 6 meV per atom above its competing phases of other formulas, which is within the functional's error, so it is taken as level with them, which narrows the chemical potentials' range or fixes them. From its element at 0 K, whatever else that would form, it costs 0.47 eV less.", "No run was made at a positive charge, since the search stops where PBEsol shows no level of the defect's own for more holes, so such a state isn't ruled out.", "At a charge of −1, where it isn't stable, the last carriers may be the band's own, which only so small a cell holds near the defect. Only its likeliest places were calculated, so a lower one may have been missed. Only the nearest neighbours are listed, so longer bonds may be left out.", "The remaining notes are on the crystal's structure and ground state.", "At its size, the gap in r²SCAN is typically 20 to 40% too narrow, by our tests, and can be under half the real one."], "on_the_method": {"known_error": "This sort of defect wasn't checked systematically, but donors' levels deeper than 0.1 eV were 0.4 eV from measured ones on average, and anion vacancies' 0.6 eV; formation energies were 0.5 eV off for Schottky and Frenkel pairs, nearly all in halides, and a like calculation of neutral oxygen vacancies was 0.8 eV off."}}, "run_times": {"this_property": ["Our DFT code, r²SCAN single point (11 atoms, 32 k-points): 10 s on 4 vCPUs (AMD EPYC).", "Our DFT code, HSE06 single point with band energies (11 atoms, 64 k-points, bands at 4 k-points): 1.8 min on 16 vCPUs (AMD EPYC).", "Our DFT code, r²SCAN single point with band energies (11 atoms, 72 k-points, bands at 4 k-points): 13 s on 4 vCPUs (AMD EPYC).", "Our DFT code, r²SCAN DFPT Γ-point phonons, permittivity and Born charges with their ground state (11 atoms, 100 k-points, 384-point k-mesh for the density and further k-points of its own for the field's response): 87 s on 16 vCPUs (AMD EPYC).", "pydefect, finite-size charge corrections, 6 runs: 2 s each on 4 vCPUs (AMD EPYC), summing to 12 s.", "Its runs, timed or not, include those on the perfect crystal, and any on an element, but not those behind its hull of competing phases."]}}